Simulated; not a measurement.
{"property": "migration barrier of a dopant or an impurity", "host": "SiC", "host_structure": "4H", "guest": "O", "defect": "interstitial O", "charge": 0, "unpaired_electrons": 0, "choice_of_charge": "A rough first look in r²SCAN tried the charges +2, 0 and −2. This one was taken as the lowest of those over part of the gap. It needn't be the stable one at a given Fermi level.", "definition": "The highest point of the lowest path that was found on which the guest can travel without end in at least one direction, counted from the defect's lowest form (a form is a relaxed local minimum), at a fixed charge and spin. As for diffusion in equilibrium, the path needn't pass through that form, though a guest that starts there has to get out of it first. The guest may take a host atom's site while that atom stays beside it (within 3.3 Å for the lowest form, unless the path has a lower one, and about 4.7 Å on the way, or 0.3 Å more in the larger cell). It leaves out the energy to form the defect, and any trapping at others.", "method": "Plane-wave PAW DFT in our DFT code, on the host's r²SCAN lattice, with the supercell fixed and all atoms free. Forms were relaxed from many starts and joined by climbing-image elastic bands, in r²SCAN at 420 eV, in 96 sites with one mean-value k-point. The search then went on from its low forms and hops in 400 sites with one mean-value k-point. In all it took 130 relaxations and 100 bands in r²SCAN. r²SCAN's barrier is from single points on the deciding structures, at 520 eV with 2×2×2 k-points. HSE06's adds to each of those the change from r²SCAN to HSE06 in the 96-site cell, where both relaxed the forms and the bands. HSE06 had no search of its own. The barrier has no spin polarisation. Single points at 420 eV, with the searches' k-points, then tested the lowest form and the highest saddle against r²SCAN's triplet and, if that lay under 2.5 eV above, against a start with opposite spins. Warnings about magnetism can come from those. There is no zero-point, thermal, spin–orbit or added dispersion term.", "known_errors": "Against measured barriers of interstitials, r²SCAN missed 13 in covalent semiconductors, mostly silicon, by 0.11 eV on average (at worst 0.75 too low); 5 of H, Li and He in TiO₂, SnO₂ and In₂O₃ by 0.42 eV on average (at worst 1.15 too low); and 10 loosely measured ones, most in nitrides, by 0.43 eV on average (at worst 1.15 too low). HSE06 did about as well. None was of a halogen or in HfO₂, ZrO₂ or Al₂O₃, and a measured barrier can include trapping or be along a harder direction. The search can miss a lower form or path. A second one, with other random starts and twice the effort, moved 3 of 97 barriers by over 0.1 eV. VASP, on the same structures, came within 0.02 eV of 18 r²SCAN barriers of closed-shell defects in hosts with a gap, on average, and 0.11 at worst.", "migration_barrier_eV": {"r2SCAN": 2.87, "HSE06": 3.15}, "r2SCAN_barrier_is_for_travel": "within the (0 0 1) plane", "directions": {"about": "These are r²SCAN's as relaxed, and those by extent count from form A. Directions and planes are in the conventional cell, and stand for their equivalents, which together may span more dimensions than one path does. All but the lowest had a lighter search, and so are upper bounds.", "r2SCAN_barriers_by_extent_of_travel_eV": {"within the (0 0 1) plane": 2.81, "in all three dimensions": 2.98}}, "path": {"about": "Structures and energies here are r²SCAN's as relaxed, before the final single points, and energies count from form A. A letter stands for all of a form's copies by symmetry, and a hop may be taken either way. Up to five of the lowest forms are listed, with those on the path. Other atoms than those named may lie well off their sites.", "forms": {"A": {"r2SCAN_energy_eV": 0.0, "is": "O 1.0 Å from a site of C. Nearest to the guest are 1 C at 1.41 Å, 1 Si at 1.59 Å and 1 Si at 2.00 Å."}, "B": {"r2SCAN_energy_eV": 0.07, "is": "O 1.0 Å from a site of C. Nearest to the guest are 1 C at 1.40 Å and 1 Si at 1.59 Å."}, "C": {"r2SCAN_energy_eV": 0.13, "is": "O 1.0 Å from a site of C. Nearest to the guest are 1 C at 1.40 Å, 1 Si at 1.60 Å and 1 Si at 2.03 Å."}, "D": {"r2SCAN_energy_eV": 0.13, "is": "O 1.0 Å from a site of C. Nearest to the guest are 1 C at 1.39 Å and 1 Si at 1.59 Å."}, "E": {"r2SCAN_energy_eV": 0.17, "is": "O 1.0 Å from a site of C. Nearest to the guest are 1 C at 1.41 Å, 1 Si at 1.59 Å and 1 Si at 2.07 Å."}}, "hops": [{"hop": 1, "between": ["A", "E"], "largest_moves": "O by 1.2 Å", "r2SCAN_energies_along_it_eV": [0.0, 0.33, 1.12, 0.56, 0.42, 0.19]}, {"hop": 2, "between": ["E", "E"], "largest_moves": "O by 1.2 Å", "r2SCAN_energies_along_it_eV": [0.17, 0.65, 2.81, 0.64, 0.19], "is_the_highest": true}, {"hop": 3, "between": ["A", "A"], "largest_moves": "O by 0.9 Å", "r2SCAN_energies_along_it_eV": [0.0, 0.06, 0.12, 0.06, 0.0]}], "a_sequence_of_hops_that_repeats": [1, 2, 1, 3], "at_the_highest_saddle": "Nearest to the guest are 1 Si at 1.57 Å and 2 C at 1.86 to 1.87 Å."}, "r2SCAN_as_relaxed_by_sites_in_the_supercell_eV": {"96": 2.76, "400": 2.81, "96, for the larger cell's form and saddle": 2.76}, "structures": {"about": "The cells are the host's r²SCAN ones. The atoms are those within 4.5 Å of the guest, in Å from it, as r²SCAN relaxed them. The saddle needn't lie beside the lowest form.", "space_group": "P6_3mc (186)", "conventional_cell_ang": [[3.078, 0.0, 0.0], [-1.539, 2.665, 0.0], [0.0, 0.0, 10.077]], "supercell_ang": [[15.388, 0.0, 0.0], [-7.694, 13.326, 0.0], [0.0, 0.0, 20.153]], "lowest_form": ["O 0.00 0.00 0.00", "C 0.52 -0.29 1.28", "Si 0.43 -0.24 -1.51", "Si -1.08 0.64 1.56", "C -1.14 0.67 -1.92", "Si 0.49 -2.11 1.55", "Si 2.08 0.65 1.55", "C -2.59 -0.25 0.81", "C -1.07 2.38 0.81", "C 0.48 -2.06 -1.80", "C 2.03 0.63 -1.80", "Si -2.59 -0.24 -1.11", "Si -1.08 2.38 -1.11", "C -1.05 -2.91 0.81", "C 2.01 2.38 0.81", "Si -1.06 -2.91 -1.10", "Si 2.00 2.39 -1.10", "Si -2.59 -2.02 1.43", "Si 0.47 3.27 1.43", "C 2.01 -2.93 0.81", "C 3.56 -0.26 0.81", "C -1.11 0.65 3.43", "Si 2.01 -2.92 -1.10", "Si 3.54 -0.26 -1.10", "C -2.60 -2.03 -1.73", "C 0.47 3.28 -1.73", "Si -1.12 0.66 -3.74", "C 0.48 -2.07 3.41", "C 2.04 0.64 3.41", "Si 0.47 -2.06 -3.68", "Si 2.03 0.64 -3.68", "Si -1.08 -1.15 3.99", "Si 0.46 1.52 3.99", "Si 3.55 -2.04 1.43", "Si -4.14 0.63 1.43", "Si -2.60 3.28 1.43", "C 3.55 -2.04 -1.72"], "highest_saddle": ["O 0.00 0.00 0.00", "Si 0.00 -1.34 0.81", "C -1.86 -0.11 -0.06", "C 1.86 -0.11 -0.06", "Si -1.59 1.60 0.62", "Si 1.59 1.60 0.62", "C 0.00 2.48 0.02", "Si -1.60 -0.21 -1.90", "Si 1.60 -0.21 -1.90", "C 0.00 -1.10 -2.48", "C 0.00 -1.16 2.60", "C 0.00 -2.95 0.02", "Si 0.00 2.45 -1.87", "Si 0.00 0.67 3.15", "C -1.54 1.54 2.52", "C 1.54 1.54 2.52", "C -1.54 1.57 -2.52", "C 1.55 1.57 -2.52", "Si -3.15 -1.14 0.67", "Si 3.16 -1.14 0.67", "Si 0.00 -2.87 -1.89", "C -3.11 2.49 0.02", "C 3.12 2.50 0.02", "Si -1.57 -2.03 3.20", "Si 1.57 -2.03 3.20", "C -3.09 -1.13 2.55", "C 3.09 -1.13 2.55", "C -3.10 -1.12 -2.54", "C 3.11 -1.12 -2.54", "Si -1.57 -3.81 0.65", "Si 1.57 -3.81 0.65", "C -3.09 -2.90 0.02", "C 3.09 -2.90 0.02", "Si 0.00 4.24 0.64", "Si -3.08 2.45 -1.88", "Si 3.09 2.45 -1.88", "Si -3.08 0.66 3.16", "Si 3.08 0.66 3.16"]}, "warnings_in_any_run_including_those_set_aside": {"cutoff_below_recommended": "The cutoff of 420 eV is below the recommended 500 eV.", "lost_moment": "An atom or the cell lost its initial magnetic moment.", "barrier_in_doubt": "The path is highest at an end point, so it has no barrier, to the accuracy of force_tolerance.", "neb_end_point": "The last end point is at least 0.146 eV higher than another geometry on the same side of the energy maximum, so the barrier from this end point is underestimated.", "gap_may_close": "The band gap may be spurious or overestimated because this calculation uses exact exchange with too few k-points."}, "run_times": ["a first look at one charge, with several r²SCAN relaxations side by side, in our DFT code (97 atoms): 203 s on 16 vCPUs (AMD EPYC).", "a stretch of the search, which is many r²SCAN relaxations and elastic bands, in our DFT code, 4 runs (97 to 401 atoms): 992 to 6,797 s each on 16 vCPUs (AMD EPYC).", "r²SCAN single point, in our DFT code, 2 runs (97 atoms): 10 to 14 s each on 16 vCPUs (AMD EPYC).", "r²SCAN single point, at the higher cutoff and on the finer mesh, in our DFT code, 6 runs (401 atoms): 249 to 724 s each on 16 vCPUs (AMD EPYC, Intel Xeon).", "relaxations in r²SCAN and then in HSE06, in our DFT code, 3 runs (97 atoms): 40 to 62 s each on 16 vCPUs (AMD EPYC).", "elastic bands in r²SCAN and then in HSE06, with their ends' relaxations, in our DFT code, 3 runs (97 atoms): 221 to 308 s each on 16 vCPUs (AMD EPYC).", "HSE06 single point, in our DFT code (97 atoms): 36 s on 16 vCPUs (AMD EPYC).", "r²SCAN single points that test a closed shell against spin-polarised states, in our DFT code (401 atoms): 516 s on 16 vCPUs (AMD EPYC).", "r²SCAN and HSE06 single points that test a closed shell against spin-polarised states, in our DFT code, 2 runs (97 atoms): 139 to 165 s each on 16 vCPUs (AMD EPYC, Intel Xeon)."]}